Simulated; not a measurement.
{"formula": "LaTa3O9", "space_group": "P2_1/m", "property": "elastic stiffness", "method": {"name": "r²SCAN, from the stresses under strains of about 1% with the atoms relaxed, at 0 K", "program": "dft", "known_error": "In our tests of r²SCAN on semiconductors and insulators without moments, the bulk modulus was typically 6% from the measured one (167 crystals), and the shear modulus 4%, mostly too high (57)."}, "notes": ["The constants are the independent ones, in Voigt's notation, with x along a and y in the plane of a and b.", "The first three moduli are a polycrystal's, as Hill's means of Reuss's and Voigt's bounds, and they give the sound speeds and the Debye temperature. The hydrostatic bulk modulus is a single crystal's, in the limit of zero pressure. The minimum conductivity is Cahill's estimate of what vibrations alone would carry in the same solid fully disordered, at high temperature, and isn't the crystal's.", "An elastically stable crystal can still have unstable vibrations.", "The values leave out spin–orbit coupling.", "The remaining notes are on the crystal's structure and ground state.", "In a wide-gap oxide of Ti, V, Nb, Ta, Mo or W, the gap in r²SCAN is typically 0 to 15% below the measured edge of absorption, by our tests."], "structure": {"cell": {"a": 5.489, "b": 7.6, "c": 8.212, "beta": 92.32}, "sites": [["La", "2e", 0.0332, 0.25, 0.4348], ["Ta", "2a", 0, 0, 0], ["Ta", "4f", 0.4751, 0.0068, 0.6999], ["O", "2e", 0.0785, 0.25, 0.9875], ["O", "2e", 0.3637, 0.25, 0.6641], ["O", "2e", 0.449, 0.25, 0.3121], ["O", "4f", 0.1595, 0.5504, 0.7888], ["O", "4f", 0.27, 0.535, 0.4682], ["O", "4f", 0.3126, 0.5449, 0.1237]], "relaxed_in": "r²SCAN", "starting_structure": "a calculated one from the Alexandria database"}, "values": {"bulk_modulus_GPa": 139, "shear_modulus_GPa": 88.6, "young_modulus_GPa": 219, "poisson_ratio": 0.24, "elastically_stable": true, "elastic_constants_GPa": {"C11": 256, "C12": 57.8, "C13": 115, "C22": 367, "C23": 34.5, "C33": 220, "C44": 64.4, "C55": 107, "C66": 84.7, "C15": -0.4, "C25": 12.1, "C35": -3.2, "C46": -2.1}, "density_g_per_cm3": 8.01, "hydrostatic_bulk_modulus_GPa": 137, "bulk_modulus_bounds_GPa": [137, 140], "shear_modulus_bounds_GPa": [83.5, 93.6], "universal_anisotropy_index": 0.62, "bulk_over_shear_modulus": 1.57, "young_moduli_along_x_y_z_GPa": [192, 352, 168], "linear_compressibilities_along_x_y_z_per_TPa": [2.0, 2.12, 3.16], "longitudinal_sound_speed_km_per_s": 5.66, "transverse_sound_speed_km_per_s": 3.32, "mean_sound_speed_km_per_s": 3.69, "debye_temperature_K": 465, "minimum_lattice_thermal_conductivity_W_per_m_K": 1.2}, "ground_state": {"method": "r²SCAN", "program": "dft", "energy_above_hull_meV_per_atom": 0, "magnetic_order": "none"}, "run_times": {"this_property": ["r²SCAN relaxation in a fixed cell for the elastic constants, 9 runs (26 atoms, 54 k-points): from 15 s (3 steps) to 63 s (6 steps) on 16 vCPUs (AMD EPYC), summing to 4.2 min."]}}